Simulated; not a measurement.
{"formula": "CsGdHgSe3", "space_group": "Cmcm", "property": "Bader charges", "method": {"name": "r²SCAN+rVV10, with Bader's analysis of the density", "program": "our DFT code", "known_error": "In our tests on over 100 crystals, our DFT code's and VASP's mean charges of an element differed by 0.01 e in the median, and by about 0.3 e at most, in perchlorates, where our DFT code's match a calculation with all the electrons."}, "notes": ["Sites are numbered by element in the order of the structure's list, and are given only where an element's atoms differ by 0.05 e or more.", "A Bader charge is not an oxidation state: in a salt it's usually smaller, and in an alloy it also counts how the atoms share the space.", "Our own script averages the atoms' charges, and gives any maximum of the density on a bond between two like atoms of a non-metal or metalloid to those atoms.", "The values leave out spin–orbit coupling.", "The remaining notes are on the crystal's structure and ground state.", "The gap in r²SCAN+rVV10 is typically 20 to 30% too narrow, by our tests.", "r²SCAN+rVV10 can choose the wrong magnetic order, or give one to a crystal that really has none."], "values": {"mean_charges_e": {"Cs": 0.81, "Gd": 1.87, "Hg": 0.23, "Se": -0.97}, "charges_of_unlike_sites_e": {"Se1": -0.93, "Se2": -0.99}, "mean_basin_volumes_Å3": {"Cs": 37.5, "Gd": 17.5, "Hg": 24.2, "Se": 36.1}}, "structure": {"cell": {"a": 4.27, "b": 15.812, "c": 11.096}, "sites": [["Cs", "4c", 0, 0.2564, 0.25], ["Gd", "4a", 0, 0, 0], ["Hg", "4c", 0, 0.5479, 0.25], ["Se", "4c", 0, 0.9395, 0.25], ["Se", "8f", 0, 0.3768, 0.5421]], "relaxed_in": "r²SCAN+rVV10", "starting_structure": "a measured one from the Crystallography Open Database"}, "ground_state": {"method": "r²SCAN+rVV10", "program": "our DFT code", "energy_above_hull_meV_per_atom": 0, "magnetic_order": "antiferromagnetic"}, "run_times": {"this_property": ["Our DFT code, r²SCAN+rVV10 single point with Bader charges (24 atoms, 72 k-points, spin-polarised): 1.9 min on 16 vCPUs (AMD EPYC)."]}}